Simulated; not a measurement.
{"material": "amorphous B₇₈H₂₂ at 2.230 g/cm³", "family": "covalent amorphous films", "design": {"base": "B", "second": "H", "second_percent": 22, "third": null, "third_percent": 0, "fourth": null, "fourth_percent": 0, "packing": 102}, "nominal_atomic_percent": {"B": 78.0, "H": 22.0}, "method": "One cell of this glass, which learned potentials quenched from the melt and DFT then relaxed. One cell's values scatter about the glass's. Springs hindered gas molecules from forming while it was hot, and where there is Si they also hinder any O from bonding to C or H. The density is an input. So fast a quench leaves far more dangling bonds than a real film has, and the composition may really crystallise or unmix. VASP then calculated the cells in r²SCAN+rVV10 at one k-point, without spin. A cell counts as relaxed if no force is over 0.15 eV/Å. A learned potential proposes how the ions follow a strain or a field, and directions in which it slides are pinned. That can leave one cell's modulus a fifth too high. The moduli are Voigt's averages, an upper bound. Neighbours are counted within 0.4 Å of the sum of their covalent radii but not across four-membered rings, and their means are over the atoms other than hydrogen. The mean bond length averages each kind of bond's median, and leaves out bonds to hydrogen. The formation energy is from the elements' crystals and molecules, whose runs had their own cutoff and k-meshes, with no correction. The electrons' responses are plain r²SCAN's. The spectrum is of independent electrons on a finer mesh, with the empty bands raised by HSE06's shift. The index is at 633 nm, from ε∞ in a finite field, with that spectrum's dispersion. A defect's absorption can pull a cell's index below √ε∞.", "check_against_measurements": {"summary": "Against measurements on deposited films, at their measured densities, this method's mean error, and its root-mean-square error in a change, were: Young's modulus 15% high and 31% (9 cases, and 4 with no value); index 31% high and 76% (10 cases, and 7 with no value); dielectric constant κ 4% low and 23% (13 cases, and 1 with no value). Over amorphous materials of all sorts, they were 1% high and 2% for 50 bond lengths, and 1% high and 13% for 53 coordination numbers. The index did no better than predicting no change. No formation energy or thermal conductivity was compared.", "properties": {"Young's modulus": {"bar": "missed, with an error in a change of 31%, against a bar of 22% and 143% for predicting no change", "least_change_taken_as_resolved": "37%"}, "dielectric constant κ": {"bar": "missed, with an error in a change of 23%, against a bar of 15% and 40% for predicting no change", "least_change_taken_as_resolved": "27%"}, "mean bond length": {"bar": "missed, with an error in a change of 2.7% among films, against a bar of 2% and 22% for predicting no change", "least_change_taken_as_resolved": "4%"}, "mean coordination number": {"bar": "missed, with an error in a change of 13% (15% among films), against a bar of 10% and 69% for predicting no change", "least_change_taken_as_resolved": "17%"}}, "failed": {"refractive index": "an error in a change of 76%, against a bar of 3.5% and 18% for predicting no change"}}, "caution": "Some of these results are doubtful; see the notes after them.", "doubts": ["Its gap in r²SCAN is under 0.25 eV on the spectrum's finer mesh, and defect levels often inflate such a cell's ε∞, which here is 13.7."], "atoms_in_the_cell": {"B": 92, "H": 26}, "density_g_per_cm3": 2.23, "youngs_modulus_gpa": 296.107, "mean_coordination": 6.174, "mean_bond_length_angstrom": 1.764, "formation_energy_ev_per_atom": 0.175, "pressure_gpa": 11.929, "static_dielectric_constant": 17.181, "refractive_index": 3.387, "bulk_modulus_gpa": 180.432, "shear_modulus_gpa": 120.714, "electronic_dielectric_constant": 13.736, "hse06_gap_between_levels_at_gamma_ev": 1.143, "failures": [], "structure_from_the_learned_potential": {"cubic_cell_side_angstrom": 9.126, "positions_angstrom": {"B": [[3.437, 1.758, 1.913], [4.099, 4.162, 0.944], [4.094, 0.203, 1.845], [1.605, 7.702, 2.367], [6.569, 3.556, 6.094], [2.175, 8.513, 3.847], [2.977, 8.376, 0.919], [8.798, 5.01, 7.457], [2.544, 7.625, 5.16], [4.645, 2.828, 1.805], [1.421, 7.67, 6.487], [1.803, 0.735, 9.034], [5.461, 2.816, 3.307], [0.073, 5.303, 5.692], [8.925, 7.514, 0.164], [3.119, 6.868, 0.115], [0.481, 0.945, 0.882], [1.501, 0.911, 3.945], [3.399, 0.897, 0.433], [2.058, 2.104, 0.965], [2.583, 7.043, 7.642], [8.415, 8.225, 4.506], [6.511, 6.941, 7.676], [3.016, 3.806, 3.862], [2.529, 4.056, 7.747], [0.385, 1.11, 2.615], [1.84, 5.186, 3.906], [0.467, 4.816, 2.743], [2.84, 5.415, 1.127], [1.228, 8.439, 0.633], [0.522, 8.686, 3.491], [5.511, 7.631, 4.623], [6.812, 8.726, 3.98], [7.414, 0.437, 5.365], [1.644, 6.093, 5.504], [1.743, 6.006, 2.367], [4.573, 5.858, 0.687], [7.499, 5.515, 0.944], [6.845, 6.076, 2.729], [7.887, 4.764, 2.574], [8.209, 3.907, 6.055], [4.632, 1.572, 4.252], [4.879, 3.899, 6.093], [6.29, 2.364, 1.829], [5.09, 4.639, 8.762], [8.326, 6.689, 5.233], [6.063, 4.591, 3.571], [7.565, 3.717, 7.566], [8.044, 6.501, 6.868], [5.926, 4.89, 5.233], [7.889, 0.224, 7.051], [2.307, 3.787, 0.413], [3.62, 2.975, 5.222], [3.815, 8.025, 8.298], [3.315, 0.794, 3.388], [1.295, 7.019, 8.719], [4.437, 4.161, 2.782], [5.253, 8.139, 7.533], [3.363, 5.5, 3.119], [1.304, 3.559, 3.757], [2.069, 2.096, 2.853], [2.022, 3.006, 6.366], [4.651, 8.423, 5.944], [4.397, 5.524, 6.041], [6.14, 5.931, 8.936], [0.872, 4.266, 8.562], [2.994, 8.464, 6.622], [2.855, 5.606, 6.844], [5.109, 5.777, 2.587], [3.355, 8.153, 2.733], [6.669, 8.784, 8.142], [3.212, 6.031, 4.853], [6.061, 0.458, 6.701], [0.14, 8.603, 1.84], [1.345, 4.644, 6.656], [5.62, 3.117, 0.367], [3.659, 2.998, 6.923], [8.89, 8.014, 6.337], [5.594, 0.327, 4.952], [4.136, 4.579, 7.454], [4.232, 6.988, 3.603], [6.717, 6.334, 5.634], [0.029, 5.766, 0.032], [0.661, 3.57, 5.331], [7.102, 3.285, 3.016], [6.74, 4.341, 8.87], [8.071, 7.877, 7.907], [5.978, 6.657, 1.359], [7.432, 3.604, 1.276], [1.153, 4.953, 1.095], [5.313, 6.913, 6.321], [7.194, 7.062, 4.034]], "H": [[7.83, 2.762, 3.764], [8.378, 3.036, 0.876], [8.666, 1.286, 0.265], [8.534, 1.143, 7.39], [1.506, 2.027, 6.773], [0.751, 3.578, 2.542], [5.253, 0.097, 1.778], [4.21, 1.199, 8.777], [5.618, 2.25, 8.694], [2.713, 0.475, 6.728], [0.359, 3.209, 8.636], [6.804, 0.066, 2.9], [6.025, 7.829, 1.358], [8.229, 7.943, 1.481], [6.534, 0.132, 0.087], [3.969, 2.016, 7.461], [1.576, 0.802, 7.896], [6.548, 2.496, 5.597], [3.888, 1.724, 5.313], [5.709, 1.517, 7.076], [8.916, 2.775, 5.868], [8.57, 1.737, 2.862], [7.918, 1.452, 5.056], [7.855, 2.611, 7.89], [6.642, 1.271, 1.599], [1.244, 1.263, 5.033]]}}, "structure_relaxed_by_dft": {"cubic_cell_side_angstrom": 9.126, "positions_angstrom": {"B": [[3.374, 1.797, 1.922], [4.119, 4.197, 0.963], [4.026, 0.233, 1.881], [1.43, 7.664, 2.56], [6.629, 4.087, 6.143], [2.117, 8.52, 3.885], [3.047, 8.501, 0.776], [8.912, 4.962, 7.527], [2.742, 7.634, 5.122], [4.604, 2.848, 1.854], [1.52, 7.566, 6.343], [1.87, 0.609, 9.109], [5.42, 2.908, 3.365], [0.134, 5.211, 5.735], [8.995, 7.575, 0.187], [3.174, 6.9, 0.156], [0.546, 0.996, 0.985], [1.416, 0.912, 3.975], [3.482, 0.992, 0.424], [2.091, 2.114, 0.87], [2.544, 6.996, 7.734], [8.32, 8.311, 4.766], [6.569, 6.93, 7.635], [3.041, 3.942, 3.883], [2.541, 3.99, 7.732], [0.231, 1.031, 2.712], [1.766, 5.154, 3.898], [0.435, 4.822, 2.712], [2.85, 5.437, 1.145], [1.33, 8.334, 0.846], [0.41, 8.675, 3.652], [5.356, 7.713, 4.464], [6.742, 8.642, 3.99], [7.187, 0.576, 5.259], [1.634, 6.053, 5.473], [1.667, 6.005, 2.416], [4.611, 5.885, 0.74], [7.484, 5.63, 0.96], [6.869, 6.094, 2.779], [7.878, 4.797, 2.537], [8.279, 3.771, 6.046], [4.481, 1.536, 4.282], [4.939, 3.853, 6.117], [6.262, 2.326, 1.894], [5.105, 4.664, 8.785], [8.335, 6.616, 5.332], [5.988, 4.65, 3.524], [7.544, 3.765, 7.551], [8.164, 6.426, 6.997], [5.714, 5.048, 5.151], [7.991, 0.156, 6.823], [2.326, 3.82, 0.387], [3.668, 2.928, 5.138], [3.825, 8.008, 8.241], [3.178, 0.828, 3.363], [1.4, 6.768, 9.081], [4.42, 4.226, 2.746], [5.27, 8.146, 7.439], [3.315, 5.542, 3.012], [1.344, 3.509, 3.712], [1.854, 1.99, 2.717], [2.034, 2.957, 6.356], [4.587, 8.27, 5.858], [4.308, 5.449, 5.996], [6.173, 5.974, 8.947], [0.876, 4.153, 8.585], [2.962, 8.399, 6.646], [2.835, 5.574, 6.868], [5.089, 5.842, 2.552], [3.206, 8.152, 2.668], [6.699, 8.775, 8.032], [3.139, 5.884, 4.748], [6.075, 0.483, 6.619], [0.115, 8.595, 1.932], [1.377, 4.594, 6.671], [5.72, 3.156, 0.415], [3.696, 2.949, 6.868], [8.997, 7.835, 6.431], [5.501, 0.336, 4.905], [4.138, 4.533, 7.464], [4.093, 6.992, 3.55], [6.86, 6.059, 5.961], [0.003, 5.748, 9.125], [0.701, 3.496, 5.294], [7.072, 3.329, 3.007], [6.798, 4.397, 8.921], [8.148, 7.927, 7.902], [5.983, 6.74, 1.393], [7.401, 3.558, 1.296], [1.195, 5.085, 0.997], [5.383, 6.821, 6.115], [7.127, 6.986, 4.213]], "H": [[7.907, 2.899, 3.703], [8.369, 2.994, 0.93], [8.729, 1.249, 0.308], [8.675, 1.083, 7.11], [1.529, 1.981, 6.798], [0.703, 3.534, 2.582], [5.178, 0.119, 1.966], [4.324, 1.277, 8.805], [5.708, 2.288, 8.749], [2.774, 0.437, 6.713], [0.355, 3.096, 8.609], [6.862, 8.945, 2.859], [5.956, 7.91, 1.363], [8.204, 8.025, 1.483], [6.555, 0.145, 9.101], [3.994, 1.941, 7.365], [1.529, 0.532, 7.994], [7.288, 3.591, 5.147], [4.029, 1.692, 5.438], [5.766, 1.547, 7.022], [8.903, 2.656, 5.778], [8.388, 1.63, 2.91], [7.581, 1.634, 4.946], [7.747, 2.591, 7.721], [6.59, 1.217, 1.708], [1.259, 1.3, 5.066]]}}, "notes_on_the_results": {"known_limit": "A later test found that the cells of amorphous B₇₈H₂₂ at 2.230 g/cm³ (a packing of 102) have partly unmixed. On average, B is 96% of the atoms in a cell's richer half and 60% in the other, where a random mix would give about 84% and 72%. The means over the cells may therefore depend on their size, and needn't be a uniform film's. "}, "run_times": ["melt and quenches on learned NEPs in LAMMPS, and an anneal on PET-MAD-S 1.6, 6 runs (118 atoms): 4,346 to 6,948 s each on 4 vCPUs (AMD EPYC, Intel Xeon).", "r²SCAN+rVV10 relaxation in VASP, 6 runs (118 atoms): 492 to 654 s each on 16 vCPUs (AMD EPYC, Intel Xeon).", "r²SCAN response to a field in VASP, 4 runs (118 atoms): 447 to 1,398 s each on 16 vCPUs (AMD EPYC, Intel Xeon).", "r²SCAN+rVV10 force constants in VASP, 3 runs (118 atoms): 378 to 992 s each on 16 vCPUs (AMD EPYC).", "r²SCAN+rVV10 elastic constants in VASP, 6 runs (118 atoms): 555 to 1,070 s each on 16 vCPUs (AMD EPYC, Intel Xeon).", "HSE06 levels in VASP, 4 runs (118 atoms): 47 to 95 s each on 16 vCPUs (AMD EPYC, Intel Xeon).", "r²SCAN optical spectrum in VASP, 4 runs (118 atoms): 186 to 223 s each on 16 vCPUs (AMD EPYC).", "r²SCAN+rVV10 force constants in VASP, with no result: 471 s on 16 vCPUs (AMD EPYC)."]}